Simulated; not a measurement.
{"formula": "Ba3TeS2", "space_group": "P-3m1", "property": "Bader charges", "method": {"name": "r²SCAN+rVV10, with Bader's analysis of the density", "program": "our DFT code", "known_error": "In our tests on over 100 crystals, our DFT code's and VASP's mean charges of an element differed by 0.01 e in the median, and by about 0.3 e at most, in perchlorates, where our DFT code's match a calculation with all the electrons."}, "notes": ["A Bader charge is not an oxidation state: in a salt it's usually smaller, and in an alloy it also counts how the atoms share the space.", "Our own script averages the atoms' charges, and gives any maximum of the density on a bond between two like atoms of a non-metal or metalloid to those atoms.", "The values leave out spin–orbit coupling.", "The remaining notes are on the crystal's structure and ground state.", "The gap in r²SCAN+rVV10 is typically 20 to 30% too narrow, by our tests.", "With spin–orbit coupling a gap in r²SCAN+rVV10 is usually too narrow, so it needn't be nearer the real one than the gap without."], "values": {"mean_charges_e": {"Ba": 1.44, "Te": -1.38, "S": -1.47}, "mean_basin_volumes_Å3": {"Ba": 28.5, "Te": 51.9, "S": 38.9}}, "structure": {"cell": {"a": 4.654, "c": 11.467}, "sites": [["Ba", "1a", 0, 0, 0], ["Ba", "2d", "1/3", "2/3", 0.3124], ["Te", "1b", 0, 0, 0.5], ["S", "2d", "1/3", "2/3", 0.8436]], "relaxed_in": "r²SCAN+rVV10", "starting_structure": "a calculated one from the Open Quantum Materials Database"}, "ground_state": {"method": "r²SCAN+rVV10", "program": "our DFT code", "energy_above_hull_meV_per_atom": 27, "magnetic_order": "none"}, "run_times": {"this_property": ["Our DFT code, r²SCAN+rVV10 single point with Bader charges (6 atoms, 243 k-points): 13 s on 4 vCPUs (AMD EPYC)."]}}